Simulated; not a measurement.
{"molecule": "OsO", "what": "The cross section and rate for the ionisation of osmium monoxide by electrons, with its polarisability, in the gas", "formula": "OOs", "about": "Each species is calculated as one molecule in vacuum, in its lowest form found. Molecules are chosen to fill series, and some have never been made.", "series": ["The ions of MO, in the gas", "The ions of OsOₙ, in the gas", "The ions of OsOFₙ, in the gas", "The ions of OsOClₙ, in the gas"], "method": {"structure": "The lowest form found of the neutral, a singlet, from starts that the learned potential OrbMol-v2 proposed. It was relaxed in ωB97X-D3(BJ), in PySCF.", "cross_section": "The binary-encounter-Bethe (BEB) model of Kim and Rudd (Phys. Rev. A 50, 3954), a formula with no fitted constant, on the binding and kinetic energies of Hartree–Fock orbitals from PySCF 2.15.1. Those are in def2-TZVP. The level with the largest share (92%) of the orbital that ωB97X-D3(BJ)'s ion lacks is moved to ωB97M-V's vertical ionisation energy, as is any that lies above that, and the others keep Hartree–Fock's energies, which are often too deep. The rates depend strongly on those levels, so they're rougher than the peak. It's the total over all the ions that a collision gives, but leaves out excitation followed by autoionisation. Orbitals of like energies are listed together. Atoms beyond Ne have that basis uncontracted, and SBKJC core potentials, after Huo and Kim (Chem. Phys. Lett. 319, 576). Ionisation from those cores is left out.", "on_G₀W₀'s_levels": "The same sum, on ωB97X-D3(BJ)'s orbitals in that basis, with their binding energies from PySCF's G₀W₀ (density-fitted, by analytic continuation), and with no level moved. Each estimates a band of the photoelectron spectrum, without spin–orbit coupling, though beyond about 20 eV a real band often breaks up into satellites. Levels that DFT puts deeper than 40 eV only keep DFT's energies, and are marked so. A level's make-up is Löwdin's, in the free atoms' orbitals. Each spin has levels of its own, which only roughly stand for the ion's multiplets.", "dipole_and_polarisability": "ωB97M-V without its VV10 term, in PySCF, with all electrons in x2c-TZVPPall and diffuse functions. The polarisability is the electronic part alone, from the dipole in small static fields."}, "checks_against_measurements": ["On 1 measured peak cross section of a transition metal's compound, BEB on Hartree–Fock's levels is off by 0.30 Å² (2.0%), but that is too few to judge. BEB on G₀W₀'s levels is off by 9.7%.", "The rates, and the cross sections away from the peak, aren't checked.", "On 23 measured first photoelectron bands of transition metals' compounds (mostly closed shells), G₀W₀ is off by a mean of 0.25 eV (2.6%) and at most 0.7 eV, which passes the limit of 5% that was set beforehand. Their deeper levels aren't checked.", "On 16 measured polarisabilities (of hydrides, halides, three metallocenes and OsO4), ωB97M-V is off by a mean of 0.31 Å³ (3.6%), which passes the limit of 6% that was set beforehand, as do its trends. Its mean signed error is -2.2%, and its largest is 0.93 Å³. Its differences between related molecules are 11% off, and 23 of the 23 that are clearly not zero have the right sign."], "doubts": ["Some of these results are doubtful; see the notes after them."], "vertical_ionisation_energy_eV": {"ωB97M-V": 9.01, "PBE0-D3(BJ)": 9.11, "r²SCAN-D4": 9.16, "B2GP-PLYP-D3(BJ)": 9.15, "CCSD(T)": 9.09}, "Hartree–Fock_orbitals_[binding_eV,kinetic_eV,electrons]": [[9.4, 31.5, 2, "moved to the ionisation energy"], [11.2, 55.8, 4], [15.1, 55.1, 2], [15.8, 55.1, 2], [16.4, 65.2, 2], [34.6, 83.1, 2], [63.1, 56.9, 4], [65.3, 55.3, 2], [108.8, 42.6, 2], [560.6, 794.6, 2]], "BEB_cross_section_Å²": {"10 eV": 0.171, "12 eV": 0.64, "15 eV": 1.53, "20 eV": 3.06, "30 eV": 5.05, "50 eV": 6.57, "70 eV": 6.9, "100 eV": 6.78, "200 eV": 5.55, "500 eV": 3.37, "1000 eV": 2.07}, "its_peak": {"eV": 76, "Å²": 6.92}, "BEB_rate_coefficient_for_Maxwellian_electrons_m³_per_s": {"kT = 2 eV": {"value": 3.1e-16, "with_the_methods'_highest_and_lowest_ionisation_energies": [2.9e-16, 3.1e-16]}, "kT = 3 eV": {"value": 2.1e-15, "with_the_methods'_highest_and_lowest_ionisation_energies": [2e-15, 2.1e-15]}, "kT = 5 eV": {"value": 1.2e-14, "with_the_methods'_highest_and_lowest_ionisation_energies": [1.1e-14, 1.2e-14]}, "kT = 10 eV": {"value": 5.3e-14, "with_the_methods'_highest_and_lowest_ionisation_energies": [5.3e-14, 5.3e-14]}}, "on_G₀W₀'s_levels": {"G₀W₀_levels_[binding_eV,kinetic_eV,electrons,make-up]": [[8.8, 28.6, 2, "63% Os 6s, 28% Os 5d"], [9.2, 53.9, 4, "92% Os 5d"], [14.6, 57.4, 4, "68% O 2p, 30% Os 5d"], [15.3, 68.2, 2, "65% O 2p, 24% Os 5d"], [29.9, 85.2, 2, "81% O 2s"], [56.4, 57.1, 4, "100% Os 5p", "DFT's"], [58.8, 56.0, 2, "96% Os 5p", "DFT's"], [97.9, 43.5, 2, "99% Os 5s", "DFT's"], [525.2, 793.9, 2, "100% O 1s", "DFT's"]], "BEB_cross_section_Å²": {"10 eV": 0.41, "12 eV": 1.27, "15 eV": 2.41, "20 eV": 4.25, "30 eV": 6.42, "50 eV": 7.98, "70 eV": 8.25, "100 eV": 8.0, "200 eV": 6.43, "500 eV": 3.85, "1000 eV": 2.35}, "its_peak": {"eV": 71, "Å²": 8.25}, "BEB_rate_coefficient_for_Maxwellian_electrons_m³_per_s": {"kT = 2 eV": 5.6e-16, "kT = 3 eV": 3.5e-15, "kT = 5 eV": 1.7e-14, "kT = 10 eV": 7.1e-14}, "agreement": "Its first level, at 8.85 eV, is 2% below ωB97M-V's vertical ionisation energy. Its peak is 19% above that on Hartree–Fock's levels, and its rate at kT = 3 eV is 64% above theirs."}, "in_ωB97M-V": {"dipole_moment_D": 2.27, "mean_polarisability_Å³": 7.82}, "atoms_in_ωB97X-D3(BJ)_Å": "Os 0.000 0.000 0.000; O 0.395 0.487 1.498", "notes_on_the_results": {"doubts": ["The methods disagree on the spin of OsO: the triplet is lower in B2GP-PLYP-D3(BJ), by up to 0.03 eV. The relaxed OsO is taken as the singlet in every method.", "The methods disagree on the spin of OsO: the quintet is lower in PBE0-D3(BJ) and r²SCAN-D4, by up to 0.13 eV. The relaxed OsO is taken as the singlet in every method.", "In ωB97M-V, OsO is a mixture of spins (⟨S²⟩ is 1.02, against 0.00 for a pure singlet), and no energy is corrected for that.", "The run of OsO with spin–orbit coupling didn't converge in its own spin, so its values lack that shift.", "In ωB97M-V, OsO⁺ at the neutral's structure is a mixture of spins (⟨S²⟩ is 1.22, against 0.75 for a pure doublet), and no energy is corrected for that.", "The run of OsO⁺ at the neutral's structure with spin–orbit coupling didn't converge in its own spin, so its values lack that shift."]}, "run_times": ["ωB97X-D3(BJ) relaxations of a neutral species, with its vibrations, and its single points in four functionals and with spin–orbit coupling, and its ions at that structure, its Hartree–Fock orbitals and its dipole in small fields, in PySCF (2 atoms): 477 s on 4 vCPUs (AMD EPYC).", "ωB97X-D3(BJ) single points of a neutral and its cation, with the neutral's Hartree–Fock orbitals and G0W0 levels, in PySCF (2 atoms): 33 s on 4 vCPUs (AMD EPYC)."]}